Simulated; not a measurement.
{"title": "C₂H₂(g) → C₂H₂*, at a bare Si atom at a step's edge on otherwise H-covered 4H-SiC(000-1) with bilayer steps", "sort": "addition to dangling bonds", "process": "epitaxy on 4H-SiC from the vapour, or its doping, pretreatment or contamination", "equation": "C₂H₂(g) → C₂H₂*", "surface": "H-covered 4H-SiC(000-1) with bilayer steps: the face that ends in C, with a strip of the top bilayer, four zigzag chains wide, that runs along ⟨11-20⟩ and repeats every eight. The slab is two atomic layers thinner between the strips. The site is at the edge that ends in atoms with one dangling bond each. At the other edge, a top atom of Si is bonded to the lower terrace, and one of C bears two H. The terraces are far narrower than an off-axis wafer's, and only one of the polytype's two sorts of bilayer is on top. Each dangling bond bears H, except at the reacting site. The site is two neighbouring atoms of a step's edge (Si and Si), of which the first bears nothing and the second H. The step takes place at the first of those two atoms. What it costs to uncover a site isn't counted. In the equation, * marks a group on the surface.", "molecules": ["acetylene"], "series": [{"series": "addition to dangling bonds, as the face changes (reaction: C₂H₂(g) → C₂H₂*; crystal: 4H-SiC; cover of the other sites: H; other atom's group: H)", "what_changes": "the face", "here": "(000-1) with bilayer steps, at a bare Si atom at a step's edge"}, {"series": "addition to dangling bonds, as the reaction changes (crystal: 4H-SiC; face: (000-1) with bilayer steps; cover of the other sites: H; other atom's group: H; at a bare Si atom at a step's edge)", "what_changes": "the reaction", "here": "C₂H₂(g) → C₂H₂*"}], "method": {"slab": "The slab has 6 atomic layers, and was built at the bulk's r²SCAN+rVV10 lattice constants. Its lowest two layers are held, as is the underside's ending of H. The top's reconstruction and cover were chosen, and weren't tested against others. For this record DFT relaxed all but the 96 held atoms of the slab's 231 (Si₈₀C₈₀H₇₁), in a periodic cell of 12.30 by 21.30 Å at 90° (2.62 nm²) that is 25 Å high.", "dft": "Plane-wave PAW DFT in our DFT code, with a cutoff of 510 eV (around which the plane waves fade out), the single k-point (0.25, 0.25), Gaussian smearing of 0.02 eV and a dipole correction. Each gas is one molecule in a box, at the same cutoff. Structures were converged on r²SCAN+rVV10's own forces, to 0.03 eV/Å unless a doubt says otherwise, by our optimiser, in which a learned potential only chooses the next point. Each energy is then a single point with a search for lower electronic states, magnetic ones included. The values in HSE06-D3(BJ), rev-vdW-DF2, RPBE and ωB97M-V are such single points on r²SCAN+rVV10's structures, and not those methods' own minima or saddles. RPBE has no dispersion term, so can put a state that dispersion binds, as it does a large adsorbed molecule, far too high.", "search": "Paths were searched with the potential PET-MAD (PET-MAD-S 1.6, learned from r²SCAN without spin), with D3(BJ) added. From 1 choice of reacting atoms it relaxed 80 poses with the bonds half made, tried to climb from 9 of them to saddles, and drove the bonds from 10 other starts, and found 10 paths, repeats included. 2 of the lowest paths were then tried in DFT. The record gives one that runs downhill from the gas if there is one, and otherwise the lowest, preferring those without side reactions. Each saddle has a negative curvature in DFT, and was followed down on both sides. A lower path, or another reaction altogether, may exist. Any barrier between the gas and the path's start wasn't searched for in DFT.", "clusters": "A value “on a cluster” is the slab's in ωB97M-V, plus the named method's less ωB97M-V's on C5H11Si, which is cut from each structure around the reacting atoms, with H on its 7 cut bonds. A gas is its own cluster. Those runs are our DFT code's, all-electron and scalar-relativistic, with the functionals in x2c-TZVPPall with added diffuse functions, and with no counterpoise correction. CCSD(T) is on restricted Hartree–Fock orbitals, with a frozen core and frozen natural orbitals, in x2c-TZVPPall, and MP2 adds the step to x2c-QZVPPall with diffuse functions, without extrapolating. Whatever the cluster leaves out, such as most of a molecule's binding by dispersion, stays the hybrid's. As a test of the cut, the change from r²SCAN+rVV10 to ωB97M-V in the barrier differs by 0.01 eV between cluster and slab, or 9% of that value.", "zero_point_terms": "They are harmonic, from the vibrations of 10 atoms at and around the reacting bonds, with all the others held. Each is for r²SCAN+rVV10's own states, and needn't suit a method whose value is between others.", "warnings": "The optimiser's points go through the program's interface for dynamics, which can warn of a trajectory's energy whenever the search jumps to an unrelated structure. A real change of electronic state at a given structure shows against its single point, and is then listed as a doubt."}, "known_errors": ["This sort of step missed our check against measurements. Against the measured activation energy of acetylene's sticking on Si(001), with zero-point terms added and the lowest of our mechanisms, r²SCAN+rVV10 was 0.50 eV too low (311% of its size). On the same structures the error was 0.48 eV (302%) in HSE06-D3(BJ), 0.41 eV (255%) in rev-vdW-DF2, 0.01 eV (6%) in RPBE. An apparent activation energy of sticking is only a rough measure of the saddle's energy from the gas.", "In 94 random steps of this kind, a second search with two to four times the tries found a path more than 0.1 eV lower, or one with no barrier, in 6, where barriers averaged 1.0 eV. Six slower ones hadn't ended, and neither search can find a mechanism that wasn't among its routes.", "On our structures, mostly of non-metals, VASP's single points repeated 133 of r²SCAN+rVV10's barriers to 0.008 eV on average (1% of their mean size), and 159 reaction energies to 0.012 eV (1%). A finer k-mesh moved such values by under 0.01 eV on average (under 1%), and by 0.17 eV at most.", "Energies are electronic ones, extrapolated to no smearing, with no zero-point, thermal or entropy terms and no spin–orbit coupling. They hold for this slab and coverage, and the slab's size wasn't varied for this case."], "reacting_bonds": {"site_and_mechanism": "one C atom bonds to the bare site", "bonds_to_form": ["C232–Si19"]}, "outcome": "One saddle was found on the path.", "values": [{"quantity": "barrier", "definition": "The energy of the saddle less that of intermediate 1.", "eV": {"r²SCAN+rVV10": 0.11, "CCSD(T) on a cluster": 0.21, "HSE06-D3(BJ)": 0.14, "rev-vdW-DF2": 0.11, "RPBE": 0.18, "ωB97M-V": 0.17}, "agreement": "The slab's 4 methods with dispersion span 0.06 eV, or 55% of r²SCAN+rVV10's value.", "zero_point_term_to_add_eV": {"r²SCAN+rVV10": -0.02}}, {"quantity": "saddle's energy from the gas", "definition": "The energy of the saddle less that of the reactants apart. It's negative where the saddle lies below the gas's level.", "eV": {"r²SCAN+rVV10": -0.12, "CCSD(T) on a cluster": -0.05, "HSE06-D3(BJ)": -0.16, "rev-vdW-DF2": -0.12, "RPBE": 0.22, "ωB97M-V": -0.08}, "agreement": "The slab's 4 methods with dispersion agree on the sign, and span 0.08 eV, or 67% of r²SCAN+rVV10's value. RPBE, without dispersion, has the opposite sign to r²SCAN+rVV10.", "zero_point_term_to_add_eV": {"r²SCAN+rVV10": 0.0}}, {"quantity": "reverse barrier", "definition": "The energy of the saddle less that of the path's end.", "eV": {"r²SCAN+rVV10": 1.17, "CCSD(T) on a cluster": 1.09, "HSE06-D3(BJ)": 1.21, "rev-vdW-DF2": 0.96, "RPBE": 0.79, "ωB97M-V": 1.16}, "agreement": "The slab's 4 methods with dispersion span 0.25 eV, or 21% of r²SCAN+rVV10's value.", "zero_point_term_to_add_eV": {"r²SCAN+rVV10": -0.07}}, {"quantity": "largest rise", "definition": "Each method's own largest rise from one state to a later one, between the reactants and the products, among the states that it calculated. In r²SCAN+rVV10 it's from intermediate 1 to the saddle.", "eV": {"r²SCAN+rVV10": 0.11, "CCSD(T) on a cluster": 0.21, "HSE06-D3(BJ)": 0.14, "rev-vdW-DF2": 0.11, "RPBE": 0.22, "ωB97M-V": 0.17}, "agreement": "The slab's 4 methods with dispersion span 0.06 eV, or 55% of r²SCAN+rVV10's value.", "zero_point_term_to_add_eV": {"r²SCAN+rVV10": -0.02}}, {"quantity": "adsorption energy", "definition": "The energy of intermediate 1 less that of the reactants apart. It's negative where the gas binds, before it reacts. Only places near the reacting sites were searched.", "eV": {"r²SCAN+rVV10": -0.23, "CCSD(T) on a cluster": -0.26, "HSE06-D3(BJ)": -0.3, "rev-vdW-DF2": -0.23, "RPBE": 0.04, "ωB97M-V": -0.25}, "agreement": "The slab's 4 methods with dispersion agree on the sign, and span 0.07 eV, or 30% of r²SCAN+rVV10's value. RPBE, without dispersion, has the opposite sign to r²SCAN+rVV10.", "zero_point_term_to_add_eV": {"r²SCAN+rVV10": 0.02}}, {"quantity": "reaction energy", "definition": "The energy of the path's end less that of the reactants apart. It's negative where the step releases energy. The product is the minimum in which this path ends, and may not be the lowest.", "eV": {"r²SCAN+rVV10": -1.29, "CCSD(T) on a cluster": -1.14, "HSE06-D3(BJ)": -1.37, "rev-vdW-DF2": -1.08, "RPBE": -0.57, "ωB97M-V": -1.23}, "agreement": "The slab's 4 methods with dispersion agree on the sign, and span 0.29 eV, or 22% of r²SCAN+rVV10's value. RPBE, without dispersion, has the same sign as r²SCAN+rVV10.", "zero_point_term_to_add_eV": {"r²SCAN+rVV10": 0.07}}], "rate_constants": {"about": "log₁₀ of rates in s⁻¹ over one saddle at one site, by harmonic transition-state theory. Each takes its method's energies, and r²SCAN+rVV10's quantum vibrations of the atoms that the zero-point terms cover, with those under 50 cm⁻¹ raised to that. The spread is that of the methods with dispersion. It isn't the whole error, since tunnelling, other paths, anharmonic motion and the other atoms' entropy are left out. None is given where a barrier is too low for the theory, or from a molecule that the method binds by under 3kT. They haven't been checked against measurements, and aren't rates of growth or etching.", "tables": [{"of": "From the gas over the saddle. It's for a free site and an ideal gas at 1 Torr, and holds while adsorbed molecules mostly desorb again. None is given where they would mostly fill the site.", "rates": [{"celsius": 1100, "log10_per_second": {"r²SCAN+rVV10": 4.4, "CCSD(T) on a cluster": 4.1, "HSE06-D3(BJ)": 4.5, "rev-vdW-DF2": 4.4, "RPBE": 3.1, "ωB97M-V": 4.2}, "spread_in_decades": 0.4}, {"celsius": 1350, "log10_per_second": {"r²SCAN+rVV10": 4.4, "CCSD(T) on a cluster": 4.2, "HSE06-D3(BJ)": 4.5, "rev-vdW-DF2": 4.4, "RPBE": 3.3, "ωB97M-V": 4.3}, "spread_in_decades": 0.3}, {"celsius": 1600, "log10_per_second": {"r²SCAN+rVV10": 4.4, "CCSD(T) on a cluster": 4.2, "HSE06-D3(BJ)": 4.5, "rev-vdW-DF2": 4.4, "RPBE": 3.5, "ωB97M-V": 4.3}, "spread_in_decades": 0.3}]}, {"of": "Backwards from the path's end over the saddle.", "rates": [{"celsius": 1100, "log10_per_second": {"r²SCAN+rVV10": 10.5, "CCSD(T) on a cluster": 10.8, "HSE06-D3(BJ)": 10.3, "rev-vdW-DF2": 11.2, "RPBE": 11.9, "ωB97M-V": 10.5}, "spread_in_decades": 0.9}, {"celsius": 1350, "log10_per_second": {"r²SCAN+rVV10": 11.1, "CCSD(T) on a cluster": 11.4, "HSE06-D3(BJ)": 11.0, "rev-vdW-DF2": 11.8, "RPBE": 12.3, "ωB97M-V": 11.2}, "spread_in_decades": 0.8}, {"celsius": 1600, "log10_per_second": {"r²SCAN+rVV10": 11.6, "CCSD(T) on a cluster": 11.9, "HSE06-D3(BJ)": 11.5, "rev-vdW-DF2": 12.2, "RPBE": 12.7, "ωB97M-V": 11.7}, "spread_in_decades": 0.7}]}]}, "notes": ["Where two minima follow each other on the path, the saddle between them wasn't located. They can differ in conformation or in bonding.", "In the potential, 8 of the 10 paths that were found reached the product with no saddle."], "states": {"about": "All of these are r²SCAN+rVV10's, unless a key names another method. An atom's number is its place in the cell, and a bonded neighbour is any atom within about 1.3 times the sum of the covalent radii, which at a saddle can be a mere contact. Energies count from the surface before the step, with any arriving gas far away. An imaginary wavenumber is from DFT's curvature along a direction that the optimiser's model gave, so its size is a lower limit. Stiff vibrations are the harmonic ones above 1300 cm⁻¹, of the atoms around the reacting bonds alone. Bader's charges are left out where their basins were doubtful, and on a slab with covalent bonds between like atoms, where their signs can mislead. Löwdin's are on another scale, and are too positive by the electrons that their orbitals miss, as their mean shows. Atoms' moments are Hirshfeld's. A slab's gap and edges are those of the whole thin slab at its k-points, surface states and underside included, so they aren't the material's own. Those points omit Γ, so they can overstate even the slab's gap, and serve only to compare states. Where a molecule has no bound empty level, its LUMO is a state of its box. The dipole is the whole cell's, and is positive where its positive end is on top.", "in_order": [{"state": "the surface before the step", "is": "a minimum", "stiff_vibrations_per_cm": [3015, 3015], "bonded_neighbours_Å": {"Si19": "C2 1.87, C3 1.87, C47 1.88"}, "bader_charges_e": {"Si19": 2.14}, "loewdin_charges_e": {"Si19": 0.8, "mean of all atoms": 0.04}, "moments_muB": {"cell": 1.0, "Si19": 0.58}, "gap_eV": {"r²SCAN+rVV10": 1.86, "HSE06-D3(BJ)": 2.3}, "band_edges_from_the_vacuum_eV": {"r²SCAN+rVV10": {"highest_filled": -3.76, "lowest_empty": -1.9}, "HSE06-D3(BJ)": {"highest_filled": -4.06, "lowest_empty": -1.76}}, "dipole_e_Å": 2.49}, {"state": "the arriving gas", "is": "a molecule of C₂H₂", "stiff_vibrations_per_cm": [2062, 3416, 3518], "bonded_neighbours_Å": {"C232": "H235 1.06, C233 1.20"}, "loewdin_charges_e": {"C232": -0.16, "mean of all atoms": 0.05}, "homo_lumo_gap_eV": {"r²SCAN+rVV10": 7.35, "HSE06-D3(BJ)": 7.76}}, {"state": "the path's start", "is": "a minimum", "energy_eV": -0.16, "lengths_Å": {"C232–Si19": 3.49}}, {"state": "intermediate 1", "is": "a minimum", "energy_eV": -0.23, "lengths_Å": {"C232–Si19": 4.11}, "stiff_vibrations_per_cm": [2042, 3016, 3016, 3329, 3482], "bonded_neighbours_Å": {"Si19": "C2 1.87, C3 1.87, C47 1.88", "C232": "H235 1.07, C233 1.20"}, "loewdin_charges_e": {"Si19": 0.8, "C232": -0.16, "mean of all atoms": 0.04}, "moments_muB": {"cell": 1.0, "Si19": 0.54}, "gap_eV": {"r²SCAN+rVV10": 1.84, "HSE06-D3(BJ)": 2.27}, "dipole_e_Å": 2.45}, {"state": "the saddle", "is": "a saddle", "energy_eV": -0.12, "lengths_Å": {"C232–Si19": 2.85}, "imaginary_wavenumber_per_cm": 164, "stiff_vibrations_per_cm": [1948, 3011, 3015, 3368, 3468], "bonded_neighbours_Å": {"Si19": "C3 1.87, C2 1.87, C47 1.88", "C232": "H235 1.07, C233 1.21"}, "bader_charges_e": {"Si19": 2.22, "C232": -0.19, "sum over the atoms from the gas": -0.08}, "loewdin_charges_e": {"Si19": 0.85, "C232": -0.2, "mean of all atoms": 0.04}, "moments_muB": {"cell": 1.0, "Si19": 0.46, "C233": 0.18}, "gap_eV": {"r²SCAN+rVV10": 1.64, "HSE06-D3(BJ)": 2.03}, "dipole_e_Å": 2.45}, {"state": "the path's end", "is": "a minimum", "energy_eV": -1.29, "lengths_Å": {"C232–Si19": 1.91}, "stiff_vibrations_per_cm": [1620, 3005, 3007, 3060, 3220], "bonded_neighbours_Å": {"Si19": "C3 1.86, C2 1.87, C47 1.90, C232 1.91", "C232": "H235 1.09, C233 1.30, Si19 1.91"}, "bader_charges_e": {"Si19": 2.89, "C232": -0.65, "sum over the atoms from the gas": -0.75}, "loewdin_charges_e": {"Si19": 1.12, "C232": -0.42, "mean of all atoms": 0.04}, "moments_muB": {"cell": 1.0, "C233": 0.75}, "gap_eV": {"r²SCAN+rVV10": 2.59, "HSE06-D3(BJ)": 3.15}, "dipole_e_Å": 2.41}]}, "structures": {"about": "Positions in Å of the reacting groups and the atoms that hold them, with the vacuum along +z. The slab is periodic in its plane, so two bonded atoms may be printed a cell apart. The minima and saddles are r²SCAN+rVV10's.", "the path's start": "C2 4.61 9.73 13.13; C3 7.69 9.73 13.13; Si19 6.15 8.87 12.50; C47 6.15 8.88 10.62; C232 5.58 7.37 15.60; C233 6.35 7.81 16.40; H234 7.03 8.20 17.11; H235 4.89 6.98 14.88", "the saddle": "C2 4.61 9.73 13.13; C3 7.69 9.72 13.13; Si19 6.15 8.87 12.50; C47 6.15 8.88 10.62; C232 5.97 6.74 14.38; C233 7.03 6.48 14.90; H234 8.05 6.38 15.20; H235 4.93 6.76 14.16", "the path's end": "C2 4.60 9.75 13.12; C3 7.70 9.74 13.13; Si19 6.15 8.87 12.56; C47 6.15 8.86 10.66; C232 6.08 7.22 13.52; C233 6.92 6.89 14.46; H234 7.86 7.25 14.86; H235 5.18 6.61 13.41"}, "run_times": ["relaxations with the learned potential PET-MAD and D3(BJ) (231 atoms): 40 s on 8 vCPUs (Intel Xeon).", "search for the step's paths with the learned potential PET-MAD and D3(BJ) (235 atoms): 1,350 s on 16 vCPUs (AMD EPYC).", "r²SCAN+rVV10 relaxation in our DFT code, with the learned potential PET-MAD choosing the steps (231 atoms): 286 s on 16 vCPUs (AMD EPYC).", "r²SCAN+rVV10 single point in our DFT code, with a search for lower electronic states, 5 runs (231 to 235 atoms): 204 to 342 s each on 16 vCPUs (AMD EPYC).", "r²SCAN+rVV10 relaxation of a molecule in our DFT code, with the learned potential PET-MAD choosing the steps (4 atoms): 30 s on 8 vCPUs (AMD EPYC).", "r²SCAN+rVV10 single point of a molecule in our DFT code, with a search for lower electronic states (4 atoms): 27 s on 8 vCPUs (AMD EPYC).", "r²SCAN+rVV10 search for saddles and their ends in our DFT code, with the learned potential PET-MAD choosing the steps (235 atoms): 4,211 s on 16 vCPUs (AMD EPYC).", "rev-vdW-DF2 single point of a molecule in our DFT code, with a search for lower electronic states (4 atoms): 10 s on 8 vCPUs (AMD EPYC).", "RPBE single point of a molecule in our DFT code, with a search for lower electronic states (4 atoms): 5 s on 8 vCPUs (AMD EPYC).", "HSE06-D3(BJ) single point of a molecule in our DFT code, with a search for lower electronic states (4 atoms): 11 s on 8 vCPUs (AMD EPYC).", "ωB97M-V single point of a molecule in our DFT code, with a search for lower electronic states (4 atoms): 32 s on 8 vCPUs (AMD EPYC).", "rev-vdW-DF2 single point in our DFT code, with a search for lower electronic states (231 atoms): 147 s on 16 vCPUs (AMD EPYC).", "RPBE single point in our DFT code, with a search for lower electronic states (231 atoms): 104 s on 16 vCPUs (AMD EPYC).", "HSE06-D3(BJ) single point in our DFT code, with a search for lower electronic states (231 atoms): 23 s on one H200.", "ωB97M-V single point in our DFT code, with a search for lower electronic states (231 atoms): 92 s on one H200.", "rev-vdW-DF2 single points on 3 structures in our DFT code, with a search for lower electronic states (235 atoms): 509 s on 16 vCPUs (AMD EPYC).", "RPBE single points on 3 structures in our DFT code, with a search for lower electronic states (235 atoms): 371 s on 16 vCPUs (AMD EPYC).", "HSE06-D3(BJ) single points on 3 structures in our DFT code, with a search for lower electronic states (235 atoms): 69 s on one H200.", "ωB97M-V single points on 3 structures in our DFT code, with a search for lower electronic states (235 atoms): 302 s on one H200.", "r²SCAN+rVV10 force constants by finite differences in our DFT code, 4 runs (231 to 235 atoms): 1,066 to 2,290 s each on 16 vCPUs (AMD EPYC).", "r²SCAN+rVV10 force constants by finite differences in our DFT code (4 atoms): 42 s on 8 vCPUs (AMD EPYC).", "single points of a molecule or a capped cluster in HSE06-D3(BJ), ωB97M-V, r²SCAN+rVV10, in a triple-zeta basis, in our DFT code, 5 runs (4 to 17 atoms): 3 to 18 s each on 8 vCPUs (AMD EPYC).", "CCSD(T) of a molecule or a capped cluster in a triple-zeta basis, with MP2 in a quadruple-zeta one, in our DFT code, 2 runs (4 to 13 atoms): 5 to 142 s each on 8 vCPUs (AMD EPYC).", "CCSD(T) of a molecule or a capped cluster in a triple-zeta basis, with MP2 in a quadruple-zeta one, in our DFT code, 3 runs (17 atoms): 92 to 137 s each on 16 vCPUs (AMD EPYC, Intel Xeon)."]}